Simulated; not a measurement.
{"what": "The passage of one Rh atom through graphene with a divacancy rebuilt as three pentagons and three heptagons.", "series": ["Metals through graphene with a divacancy rebuilt as three pentagons and three heptagons (the metal changes)", "Rh through openings in graphene (the opening changes)"], "method": "Plane-wave PAW DFT in our DFT code, with a smooth cutoff about 450 eV, Gaussian smearing of 0.05 eV, a dipole correction and a search for lower electronic states at each minimum and top. Structures, and every value that names no other method, are from r²SCAN+rVV10 on a shifted 2×2 k-mesh, at its own lattice constant. The values of HSE06+rVV10, rev-vdW-DF2, RPBE are single points at those structures, and not their own minima or saddles. HSE06's rVV10 has our DFT code's own fitted damping. RPBE has no dispersion. Each value under energies includes the change that r²SCAN+rVV10 gave on a shifted 4×4 k-mesh. The periodic cell is neutral, with one guest, and the sheet free-standing, with no substrate, metal film or field. Energies are static, with no zero-point or thermal terms, and with collinear spin and no spin–orbit coupling.", "search": "The learned potential PET-MAD-S 1.6 proposed the structures: it dropped the atom on up to ten spots of each face (or of one, where they're alike) and put it at 16 random places in the sheet, all within 2.3 Å of the defect's middle, and relaxed 6 ways through, of which 2 had their minima relaxed in DFT. The minima and tops given here were then relaxed in r²SCAN+rVV10, with every atom free and the cell fixed, the tops by a climbing elastic band. The atom was also dropped into the widest channel in r²SCAN+rVV10 itself. The path is the lowest over all those hops, which may be joined through copies by symmetry. Hops that looked far lower than the highest weren't climbed. No path was tried on which the atom stays behind in place of one of the sheet's, so a lower route may exist. The landings and the path were chosen on the coarser k-mesh. In choosing the deepest minimum, one more within 0.15 eV of the lowest was also compared on the finer one.", "lab_check": "The barriers are unchecked, as we found no measured one for a metal's passage through a known opening. Against related measurements, mostly on supported sheets or bulk crystals, r²SCAN+rVV10 missed two of our marks. Taking a top under the free atom's energy plus 0.3 eV as passable, it gave 4 of 5 reported outcomes (3 of them inferred with DFT's help), but not the only one that was blocked, Au at bilayer silica. For K on graphene it gave a binding 46% (0.46 eV) stronger, and a height just over 7% lower, than those on graphite, against marks of 25% and 7%. It met our marks on 6 bond lengths in graphene's holes (1.2% off on average; 4 are EXAFS fits of N-doped carbon powders) and on adatoms' sites and magnetism (5 of 6 right, but not Co's site).", "known_errors": "The search can miss a lower path or minimum. A second one, with other random starts and twice the effort, moved 5 of 58 random cases' barriers by over 0.1 eV: one down by 0.4 eV (53%), and four up by 8 to 14%. Another learned potential led DFT to a barrier over 0.1 eV lower in 2 of 27 (by 4 to 5%), and to such a deeper minimum in 1 of 28 (by 7% of its binding). Cells about twice as large moved 10 barriers by 0.05 eV on average (1.5% of their mean, but 45% of the smallest), and their binding energies by up to 7%, though the cases that depend most on the k-mesh weren't among them. In 4 cases VASP, on the same structures, differed by up to 0.02 eV in the barrier (at most 8%) and up to 0.13 eV in the binding energy (29% of that one).", "definitions": "A minimum counts if the guest has pulled none of the sheet's atoms from its place and lies within 3.1 Å of the defect's axis, or else only where no other was found. A landing is the lowest such one that an atom dropped from that side relaxed into, which can lie within the sheet, or at which the proposed paths stopped at over 0.5 Å from the middle on that side, if the way from there has the same top. A barrier is the path's top over that landing, so it leaves out the energy to get away again afterwards. The binding energy is the free atom's and the empty sheet's, less that of the deepest minimum that counts, which needn't lie on the path. A height is over the sheet's middle plane, as that lies about the atom. The solid metal is fcc Rh.", "empty_sheet": {"cell": "C70", "unstrained_lattice_constant_A": 2.455, "faces_are_alike": true, "widest_straight_channel_radius_to_the_nuclei_A": 1.59, "buckling_A": 0.01, "cell_moment_muB": {"r²SCAN+rVV10": 0.0, "HSE06+rVV10": 0.0, "rev-vdW-DF2": 0.0, "RPBE": 0.0}, "about_the_moments": "On the finer k-mesh r²SCAN+rVV10 gives the cell 0.71 μB, so these moments, and the splitting of any levels, come partly from the coarser one.", "work_function_of_the_upper_face_eV": 4.74, "about": "This is the lowest form that was found from starts near the plain cut. One whose atoms have hopped to other sites could be lower."}, "free_atom_moment_muB": {"r²SCAN+rVV10": 3.0, "HSE06+rVV10": 3.0, "rev-vdW-DF2": 3.0, "RPBE": 3.0}, "energies": {"barrier_from_above_eV": {"r²SCAN+rVV10": 3.34, "HSE06+rVV10": 3.7, "rev-vdW-DF2": 3.31, "RPBE": 3.67}, "binding_energy_eV": {"r²SCAN+rVV10": 2.84, "HSE06+rVV10": 2.7, "rev-vdW-DF2": 3.17, "RPBE": 2.34}, "top_over_the_free_atom_eV": {"r²SCAN+rVV10": 0.5, "HSE06+rVV10": 1.0, "rev-vdW-DF2": 0.15, "RPBE": 1.33}, "deepest_minimum_over_the_solid_metal_eV": {"r²SCAN+rVV10": 2.95}, "top_over_the_solid_metal_eV": {"r²SCAN+rVV10": 6.29}, "deepest_minimum_over_an_adatom_on_the_perfect_sheet_eV": {"r²SCAN+rVV10": -1.45, "HSE06+rVV10": -1.43, "rev-vdW-DF2": -1.4, "RPBE": -1.43}, "top_over_an_adatom_on_the_perfect_sheet_eV": {"r²SCAN+rVV10": 1.89, "HSE06+rVV10": 2.27, "rev-vdW-DF2": 1.92, "RPBE": 2.23}}, "agreement": {"barrier_from_above": "The 4 functionals span 0.39 eV (12% of r²SCAN+rVV10's value), and agree on the sign.", "binding_energy": "The 4 functionals span 0.83 eV (29% of r²SCAN+rVV10's value), and agree on the sign.", "top_over_the_free_atom": "The 4 functionals span 1.18 eV (236% of r²SCAN+rVV10's value), and agree on the sign."}, "rates": {"about": "log₁₀ of the passages a second of an atom at the upper landing, by Arrhenius's law with an assumed, and not calculated, attempt frequency of 10¹³ per second. It leaves out getting away on the far side, and the atom's leaving by easier ways.", "at_100_C": {"r²SCAN+rVV10": -32.1, "HSE06+rVV10": -37.0, "rev-vdW-DF2": -31.7, "RPBE": -36.6, "spread_in_decades": 5.3}, "at_400_C": {"r²SCAN+rVV10": -12.0, "HSE06+rVV10": -14.7, "rev-vdW-DF2": -11.8, "RPBE": -14.5, "spread_in_decades": 2.9}}, "landing_from_above": {"height_A": 1.79, "nearest_neighbours_A": {"C": [1.96, 2.16, 2.17]}, "guest_hirshfeld_moment_muB": 0.46, "guest_bader_charge_e": 0.35, "largest_move_of_a_sheet_atom_A": 0.15, "cell_moment_muB": {"r²SCAN+rVV10": 1.0, "HSE06+rVV10": 1.0, "rev-vdW-DF2": 0.95, "RPBE": 0.99}, "about_the_moments": "On the finer k-mesh r²SCAN+rVV10 gives the cell 0.76 μB, so these moments, and the splitting of any levels, come partly from the coarser one.", "work_function_of_the_upper_face_eV": 3.99}, "top_of_the_path": {"height_A": 0.08, "nearest_neighbours_A": {"C": [1.85, 1.85, 1.98, 1.98, 2.22, 2.22, 2.38]}, "guest_hirshfeld_moment_muB": 0.05, "guest_bader_charge_e": 0.6, "sheet_bonds_opened": ["C–C from 1.52 to 2.57 Å", "C–C from 1.52 to 2.56 Å"], "largest_move_of_a_sheet_atom_A": 0.98, "cell_moment_muB": {"r²SCAN+rVV10": 0.99, "HSE06+rVV10": 1.0, "rev-vdW-DF2": 0.0, "RPBE": 0.65}, "about_the_moments": "On the finer k-mesh r²SCAN+rVV10 gives the cell 0.72 μB, so these moments, and the splitting of any levels, come partly from the coarser one.", "work_function_of_the_upper_face_eV": 4.54, "energy_of_bending_the_sheet_alone_eV": 8.1}, "path": {"about": "From above to below, in r²SCAN+rVV10, without the finer mesh. Energies count from the landing from above, and the images' include the smearing's entropy.", "steps": [{"minimum_eV": 0.0, "height_A": 1.79, "nearest_neighbours_A": {"C": [1.96, 2.16, 2.17]}}, {"hop": "climbed", "top_eV": 3.34, "images_height_A": [1.79, 1.59, 1.07, 0.08, -0.91, -1.55, -1.78, -1.56, -1.78], "images_eV": [0.01, 1.52, 2.36, 3.34, 2.85, 1.24, 0.05, 1.48, 0.03], "images_cell_moment_muB": [1.0, 1.8, 1.0, 1.0, 1.0, 0.1, 0.0, 1.0, 1.0], "its_dips_relaxed": [{"minimum_eV": 0.01, "height_A": -1.79, "nearest_neighbours_A": {"C": [1.97, 2.16, 2.16]}}]}, {"minimum_eV": 0.0, "height_A": -1.79, "nearest_neighbours_A": {"C": [1.96, 2.16, 2.17]}}], "crosses_this_far_from_the_axis_A": 1.8, "higher_paths_tops_eV": [3.94]}, "structures": {"about": "Cartesian positions in Å, from r²SCAN+rVV10, of the guest and of 24 of the sheet's atoms about its way.", "cell": [[14.728, 0.0, 0.0], [-7.364, 12.755, 0.0], [0.0, 0.0, 14.0]], "empty": ["C -1.27 3.60 0.00", "C -0.17 2.70 0.00", "C 2.36 -2.65 0.00", "C 2.42 -1.20 0.00", "C 2.42 1.20 0.00", "C 1.12 3.37 0.00", "C 2.36 2.65 0.00", "C -3.70 -3.59 0.00", "C -4.77 -1.42 0.00", "C -4.78 1.42 0.00", "C -3.47 0.72 0.00", "C -2.48 -2.90 0.00", "C -1.27 -3.59 0.00", "C -3.48 -0.72 0.00", "C -2.25 -1.50 0.00", "C -2.25 1.50 0.00", "C -3.70 3.60 0.00", "C -2.48 2.90 0.00", "C -0.17 -2.70 0.00", "C 1.12 -3.37 0.00", "C 0.00 0.00 0.00", "C 1.49 0.00 0.00", "C -0.74 1.29 0.00", "C -0.74 -1.29 0.00"], "landing_from_above": ["Rh -0.40 0.00 1.77", "C -1.27 3.60 0.03", "C -0.17 2.73 0.04", "C 2.37 -2.65 -0.02", "C 2.44 -1.21 -0.04", "C 2.44 1.21 -0.04", "C 1.12 3.37 0.02", "C 2.37 2.65 -0.01", "C -3.70 -3.60 0.02", "C -4.78 -1.42 -0.01", "C -4.78 1.42 -0.03", "C -3.49 0.72 -0.03", "C -2.48 -2.90 0.03", "C -1.27 -3.60 0.05", "C -3.49 -0.72 -0.03", "C -2.28 -1.50 0.00", "C -2.28 1.50 -0.02", "C -3.70 3.60 -0.01", "C -2.48 2.90 0.00", "C -0.17 -2.73 0.05", "C 1.12 -3.37 0.01", "C 0.03 0.00 -0.15", "C 1.52 0.00 -0.06", "C -0.76 1.28 0.06", "C -0.76 -1.28 0.06"], "top_of_the_path": ["Rh -1.79 0.00 0.49", "C -1.28 3.48 0.26", "C -0.09 2.64 0.11", "C 2.43 -2.66 -0.33", "C 2.60 -1.22 -0.54", "C 2.60 1.22 -0.54", "C 1.18 3.35 -0.11", "C 2.43 2.66 -0.33", "C -3.77 -3.63 0.40", "C -5.00 -1.45 0.43", "C -5.00 1.45 0.43", "C -3.85 0.76 0.82", "C -2.56 -2.90 0.56", "C -1.28 -3.48 0.26", "C -3.85 -0.76 0.82", "C -2.68 -1.58 0.87", "C -2.68 1.58 0.87", "C -3.77 3.63 0.40", "C -2.56 2.90 0.56", "C -0.09 -2.64 0.11", "C 1.17 -3.35 -0.10", "C 0.52 0.00 -0.08", "C 1.81 0.00 -0.47", "C -0.25 1.20 0.15", "C -0.25 -1.20 0.15"]}, "run_times": ["relaxation with r²SCAN+rVV10 in our DFT code (2 atoms): 4 s on 8 vCPUs (AMD EPYC).", "starting structures, relaxed by the learned potential PET-MAD-S 1.6 (70 atoms): 69 s on 4 vCPUs (AMD EPYC).", "r²SCAN+rVV10 relaxations in our DFT code, with searches for lower electronic states, 10 runs (70 to 71 atoms): 52 to 384 s each on 16 vCPUs (AMD EPYC).", "a search for resting places and paths, by the learned potential PET-MAD-S 1.6 (71 atoms): 723 s on 8 vCPUs (AMD EPYC).", "r²SCAN+rVV10 climbing elastic band in our DFT code, with a search for lower electronic states at its top, 2 runs (71 atoms): 1,683 to 2,083 s each on 16 vCPUs (AMD EPYC).", "single points in our DFT code, with searches for lower electronic states, by r²SCAN+rVV10, rev-vdW-DF2, RPBE, 5 runs (1 to 71 atoms): 60 to 420 s each on 16 vCPUs (AMD EPYC, AMD EPYC 9755).", "HSE06+rVV10 single point in our DFT code, started from r²SCAN+rVV10's, with searches for lower electronic states, 4 runs (1 to 71 atoms): 14 to 29 s each on one H200.", "single points in our DFT code, with searches for lower electronic states, by r²SCAN+rVV10 (70 atoms): 212 s on 16 vCPUs (AMD EPYC).", "r²SCAN+rVV10 relaxation of the solid metal in our DFT code (1 atoms): 10 s on 8 vCPUs (AMD EPYC)."]}